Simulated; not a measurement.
{"formula": "Y3ScO6", "space_group": "Cmc2_1", "property": "doping limits", "method": {"name": "r²SCAN supercells of the charged native defects, at one k-point, corrected for their size, and set against HSE06's band edges", "program": "VASP 6.6.1, with our DFT code for the band edges and the permittivity, and pydefect 0.10.1 for the correction", "known_error": "Where two crystals' limits differed by 0.75 eV or more, the one with the lower value had reached the higher measured carrier density in 26 of 26 p-type pairs, mostly against three oxides, and 36 of 47 n-type ones, and in wide gaps the limits can be too hopeful by 0.7 eV or more."}, "notes": ["The limits are from vacancies of Y, Sc and O; interstitial Y, Sc and O; the antisites O on Y, O on Sc, Y on O and Sc on O. Of the sites of O, only three were calculated. Net charges are in brackets, with any spin. With its electrons paired, each is taken at its usual charges, or, if it has none, at growing charges of both signs, up to one that is too great for it, and beyond 4 only as far as its ions' full charges lead. Unpaired electrons are tried where one of those states has a level for them. A listed state needn't be the defect's stable one anywhere in the gap, and at a high charge may include carriers that the host traps beside it. The supercell has 80 atoms, and its images lie 10.5 Å apart. There, at one mean-value k-point, away from Γ, VASP relaxed 119 defect structures with PBEsol, and then, with r²SCAN, each defect's best at each charge that it held. A relaxation stops, often at its first step in the second functional, once it is predicted to gain under 4 meV more in the first or 8 meV in the second, and that gain is counted. One that runs out of steps may have up to 50 meV left. The size correction (after Kumagai and Oba) uses a static permittivity of 14.4 to 17.9 by axis.", "A limit is the Fermi level at which the first of these native defects costs nothing, and says nothing of whether a dopant dissolves or is shallow.", "The remaining notes are on the crystal's structure and ground state.", "The gap in r²SCAN is typically 20 to 30% too narrow, by our tests."], "caution": "Some of these results are doubtful; see the notes after them.", "structure": {"cell": {"a": 8.909, "b": 10.938, "c": 5.533}, "sites": [["Y", "4a", 0, 0.1028, 0], ["Y", "8b", 0.1998, 0.3874, 0.053], ["Sc", "4a", 0, 0.3388, 0.57], ["O", "4a", 0, 0.2775, 0.2254], ["O", "4a", 0, 0.4825, 0.8346], ["O", "8b", 0.1557, 0.2477, 0.7494], ["O", "8b", 0.1608, 0.0147, 0.2743]], "relaxed_in": "r²SCAN", "starting_structure": "a calculated one from the Alexandria database"}, "values": {"host_band_gap_eV": 5.39, "p_type_limit_above_valence_band_eV": 0.95, "n_type_limit_below_conduction_band_eV": -0.09, "growth_for_these_limits": "the best for each doping", "are_only_lower_bounds": true}, "ground_state": {"method": "r²SCAN", "program": "our DFT code", "energy_above_hull_meV_per_atom": 66, "magnetic_order": "none"}, "notes_on_the_results": {"notes": ["Aligned by the mean electrostatic potential, HSE06's valence-band top lies 0.73 eV below r²SCAN's, and its conduction-band bottom 0.36 eV above r²SCAN's, whose gap is 4.30 eV with the supercell's settings. The chemical potentials are bounded by the crystal's competing phases, calculated in our DFT code with r²SCAN at 0 K, and by O₂ at 1000 K and 1 bar, with free energies from CODATA and the NIST-JANAF tables. Any lower form of its own formula is ignored. These energies put the crystal 61 meV per atom above its competing phases of other formulas, so it is taken as level with them, which narrows the chemical potentials' range or fixes them. No growth is in equilibrium with so unstable a crystal. Its own atoms' chemical potentials are on average 0.06 eV higher than those that are used, and one element's may be many times that, which could shift a limit either way.", "p-type limit: 0.95 eV, counted from the valence-band top into the gap. With the Fermi level there, the O vacancy (2+) costs nothing. This is with chemical potentials, counted from the elements at 0 K, of −8.03 eV for Y, −7.99 eV for Sc and −1.10 eV for O, in equilibrium with O₂ gas at 1000 K and 1 bar, solid Sc₂O₃ from the Materials Project and solid Y₂O₃ from the Materials Project.", "In that growth, with the Fermi level at the valence-band top, the formation energies, in the order in which the donors would pin it, are −1.91 eV for the O vacancy (2+), −2.93 eV for Sc on O (5+), −2.46 eV for Y on O (5+), −2.86 eV for Sc on O (6+, spin 1/2), −1.32 eV for interstitial Sc (3+), −2.36 eV for Y on O (6+, spin 1/2), −0.37 eV for interstitial Y (3+), 0.90 eV for Sc on O (4+, spin 1/2), 1.34 eV for Y on O (4+, spin 1/2), 4.47 eV for O on Y (4+, spin 1/2), 2.35 eV for interstitial Sc (2+, spin 1/2), 4.33 eV for Sc on O (3+), 4.64 eV for O on Y (3+, spin 1), 1.55 eV for the O vacancy (+, spin 1/2), 3.55 eV for interstitial Y (2+, spin 1/2), 5.47 eV for Y on O (3+), 5.13 eV for O on Y (2+, spin 1/2), 3.90 eV for O on Sc (+, spin 1), 8.09 eV for Sc on O (2+, spin 1/2), 9.33 eV for Y on O (2+, spin 1/2), 5.78 eV for O on Y (+, spin 1), 12.58 eV for Sc on O (+, spin 1) and 13.54 eV for Y on O (+, spin 1). Where a defect costs more at a greater charge, by these energies it never takes that charge with the Fermi level in the gap. For a lower form of Y on O (3+) there is only a rough estimate from PBEsol, by which it would pin the Fermi level later. Around the O vacancy (2+), its 4 nearest Y (at first 2.23 to 2.30 Å away) move about 0.25 Å outwards.", "n-type limit: −0.09 eV, counted from the conduction-band bottom into the gap, and so inside the band. Only with the Fermi level there would the Sc vacancy (3−) cost nothing. In a gap this wide, the error in that edge leaves it open whether n-type doping is hindered. This is with chemical potentials, counted from the elements at 0 K, of −0.04 eV for Y, 0.00 eV for Sc and −6.43 eV for O, in equilibrium with elemental Sc, solid Sc₂O₃ from the Materials Project and solid Y₂O₃ from the Materials Project.", "In that growth, with the Fermi level at the conduction-band bottom, the formation energies, in the order in which the acceptors would pin it, are 0.28 eV for the Sc vacancy (3−), 0.58 eV for interstitial O (2−), 2.31 eV for O on Sc (5−), 1.92 eV for the Y vacancy (3−), 4.26 eV for O on Y (5−), 4.96 eV for O on Sc (4−, spin 1/2), 5.15 eV for Sc on O (3−), 7.06 eV for O on Y (4−, spin 1/2), 3.73 eV for Sc on O (2−, spin 1/2), 5.63 eV for Y on O (3−, spin 1), 4.13 eV for the Sc vacancy (2−, spin 1/2), 6.98 eV for O on Sc (3−), 5.61 eV for the Y vacancy (2−, spin 1/2), 5.71 eV for Y on O (2−, spin 3/2), 8.93 eV for O on Y (3−), 3.25 eV for Sc on O (−), 4.05 eV for interstitial O (−, spin 1/2), 4.42 eV for Y on O (−), 10.56 eV for O on Sc (2−, spin 1/2), 12.31 eV for O on Y (2−, spin 1/2), 13.92 eV for O on Sc (−) and 15.27 eV for O on Y (−). Where a defect costs more at a greater charge, by these energies it never takes that charge with the Fermi level in the gap. Around the Sc vacancy (3−), its 5 nearest O (at first 1.98 to 2.35 Å away) move by 0.2 to 0.4 Å outwards.", "HSE06 often falls short in a gap this wide. DD-RSH-CAM, a hybrid whose exact exchange follows the crystal's screening in r²SCAN, puts the band edges 6.8 eV apart, by our DFT code and without spin–orbit coupling. In oxides that is often 0.5 eV or more too wide. With its edges in place of HSE06's, the same defects would give a p-type limit of 1.82 eV and an n-type limit of 0.42 eV. In our tests on four oxides and nitrides, published n-type limits lay within about 0.2 eV of DD-RSH-CAM's, and three p-type ones between the two hybrids'.", "O on Sc (3+) and O on Sc (2+) are left out, since each doesn't hold that charge here, and takes electrons from the valence band or from distant atoms. Y on O (4−) is left out, since it doesn't hold that charge here, and gives electrons to the conduction band or to distant atoms. Whether a defect holds a charge was tested only in PBEsol or r²SCAN, so a state that is left out might be held with the Fermi level between r²SCAN's band edge and HSE06's. The n-type limit lies beyond r²SCAN's own band edge, so such a state could pin the Fermi level sooner. One of the runs for each of O on Y (5−) and O on Y (2−, spin 1/2) gave no usable energy, so a cheaper form may have been missed. A hole or an electron in a wide orbital that is made of a band's own states is taken to move with that band's edge from r²SCAN to HSE06. The formation energies above include that change, which is 1.44 eV for Sc on O (3−) and 0.36 eV for Sc on O (2−, spin 1/2).", "A self-trapped electron in the perfect crystal, which isn't counted here, costs nothing with the Fermi level 0.38 eV below the conduction-band bottom, so by this method it pins the Fermi level there first.", "The remaining notes are on the crystal's structure and ground state.", "The crystal lies 66 meV per atom above another structure of this formula, one built by analogy with a form of Ho₃ScO₆, in space group R-3."]}, "run_times": {"this_property": ["Our DFT code, r²SCAN single point (20 atoms, 36 k-points): 12 s on 4 vCPUs (AMD EPYC).", "Our DFT code, HSE06 single point with band energies (20 atoms, 36 k-points, bands at 3 k-points): 87 s on 16 vCPUs (AMD EPYC).", "Our DFT code, r²SCAN single point with band energies (20 atoms, 64 k-points, bands at 4 k-points): 14 s on 4 vCPUs (AMD EPYC).", "Our DFT code, r²SCAN DFPT Γ-point phonons, permittivity and Born charges with their ground state (20 atoms, 36 k-points, further k-points of its own for the field's response): 52 s on 16 vCPUs (AMD EPYC).", "pydefect, finite-size charge corrections, 171 runs: 1 to 3 s each on 4 vCPUs, summing to 6.4 min.", "Our DFT code, r²SCAN DFPT permittivity and Born charges with their ground state (20 atoms, 36 k-points, further k-points of its own for the field's response): 12 s on 16 vCPUs (AMD EPYC).", "Our DFT code, RPA@r²SCAN dielectric matrix at one q-point with its ground state (20 atoms, 2 k-points, 1,125 empty bands, 150 eV screening cutoff): 34 s on 16 vCPUs (AMD EPYC).", "Our DFT code, DD-RSH-CAM single point (20 atoms, 36 k-points): 89 s on 16 vCPUs (AMD EPYC).", "Our DFT code, DD-RSH-CAM's screened stand-in single point with band energies (20 atoms, 36 k-points, bands at 3 k-points): 1.9 min on 16 vCPUs (AMD EPYC).", "Its runs, timed or not, include those on the perfect crystal, and any on an element, but not those behind its hull of competing phases."]}}